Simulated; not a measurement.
{"material": "amorphous Al₆₄P₂₅B₁₁ oxide", "nominal_atomic_percent": {"Al": 23.27, "B": 4.0, "O": 63.64, "P": 9.09}, "how_its_cells_were_made": "The learned potential PET-MAD-S 1.6 cooled 6 melts of about 99 atoms (starting temperature 4000 to 4400 K) at 110 to 120 K/ps, with its pressure corrected to DFT's, to 45% of their starting temperature, and then to 300 K in a few ps. VASP, in r²SCAN+rVV10 without spin, then relaxed each glass's atoms and volume at 0 K. Springs kept the hot anions from pairing. So fast a quench leaves more disorder than a real glass has, and the composition may really crystallise or unmix.", "cell": "Number 1 of 6. One cell's values scatter about the glass's.", "atoms_in_the_cell": {"Al": 23, "B": 4, "O": 63, "P": 9}, "structure": {"method": "A learned potential's quench, last relaxed in r²SCAN+rVV10 by our DFT code.", "cubic_cell_side_angstrom": 10.541, "positions_angstrom": {"Al": [[6.54, 1.82, 4.59], [1.17, 7.64, 8.88], [9.21, 8.67, 2.85], [1.59, 1.88, 9.43], [5.3, 2.37, 1.08], [0.68, 4.04, 6.89], [3.89, 3.62, 9.19], [5.44, 0.69, 9.51], [5.95, 8.89, 8.36], [4.07, 6.41, 2.18], [1.47, 8.07, 3.74], [6.48, 9.65, 1.2], [7.71, 1.34, 7.52], [2.39, 1.38, 1.9], [8.34, 8.8, 10.19], [2.65, 9.94, 9.61], [4.92, 7.69, 4.96], [6.28, 6.34, 6.99], [9.19, 0.17, 5.52], [0.65, 1.01, 7.12], [1.31, 6.11, 2.06], [10.38, 2.33, 2.07], [7.62, 4.08, 9.0]], "B": [[0.57, 0.12, 3.99], [7.0, 3.95, 2.82], [8.93, 5.58, 7.34], [2.57, 3.66, 1.09]], "O": [[3.66, 6.71, 5.7], [5.03, 6.61, 0.65], [9.6, 10.15, 3.81], [0.22, 3.6, 5.25], [5.85, 0.63, 3.53], [2.32, 7.52, 7.59], [6.34, 3.56, 1.73], [8.01, 8.41, 8.3], [5.97, 0.74, 0.72], [9.08, 7.22, 10.48], [1.4, 2.98, 1.6], [6.71, 2.99, 7.54], [7.65, 5.54, 7.84], [8.92, 1.75, 1.2], [7.04, 6.03, 5.33], [9.29, 5.5, 4.52], [7.42, 5.32, 2.86], [8.95, 10.5, 9.93], [2.37, 0.77, 0.21], [9.68, 3.57, 3.03], [9.61, 4.44, 7.41], [3.5, 0.4, 2.84], [5.0, 2.41, 9.84], [4.09, 2.95, 7.58], [3.91, 5.36, 9.33], [4.42, 9.36, 4.59], [0.11, 7.68, 2.67], [0.8, 1.06, 2.87], [1.9, 5.26, 6.7], [1.2, 2.61, 7.7], [7.63, 1.04, 5.69], [3.66, 2.74, 1.62], [5.18, 9.18, 2.24], [4.36, 9.89, 9.1], [5.27, 2.6, 5.51], [9.42, 6.79, 6.89], [1.92, 8.48, 10.14], [5.29, 4.88, 6.77], [8.16, 9.18, 1.51], [1.29, 7.27, 5.31], [0.37, 0.76, 5.37], [6.56, 8.97, 10.13], [8.92, 4.72, 10.02], [5.1, 6.73, 3.51], [0.36, 6.11, 9.21], [1.53, 9.71, 4.06], [9.42, 0.88, 7.32], [10.48, 1.97, 9.95], [5.84, 8.03, 6.56], [2.43, 3.37, 10.07], [2.78, 5.05, 1.47], [8.09, 7.57, 3.7], [10.44, 8.66, 8.14], [2.58, 7.26, 2.61], [6.49, 0.22, 8.16], [6.22, 4.82, 9.83], [8.07, 2.23, 9.35], [8.99, 9.04, 6.07], [0.04, 5.52, 1.04], [5.64, 7.0, 8.73], [7.27, 3.18, 3.88], [1.02, 5.18, 3.54], [1.72, 0.34, 8.37]], "P": [[7.88, 6.13, 4.09], [5.21, 5.98, 9.83], [5.33, 3.38, 6.81], [9.84, 5.89, 10.32], [9.21, 8.27, 7.34], [4.69, 10.16, 3.32], [2.28, 6.69, 6.31], [10.37, 4.43, 4.06], [9.1, 1.43, 10.25]]}}, "density": {"method": "The volume that VASP's r²SCAN+rVV10 gave after the learned potential's quench.", "known_error": "It was 4% from the measured density (root mean square) in 45 oxide glasses and dense films.", "g_per_cm3": 2.77}, "thermal_conductivity": {"method": "Calculated by the harmonic theory of Allen and Feldman, in r²SCAN+rVV10 without spin, by our plane-wave PAW DFT code. That relaxed the cell's atoms again at its volume, to 0.003 eV/Å, and found its force constants by perturbation theory, at 500 eV and Γ. They were interpolated to 4×4×4 wavevectors, with the long-ranged forces of the Born charges. A mode's diffusivity sums its couplings to the others by the heat flux, and we gave that sum's delta function a Gaussian's standard deviation of 1.6 meV, which is four spacings of the lower half of the modes. The modes have Bose–Einstein statistics, and the structure is frozen at every temperature. Anharmonicity, the long free paths of sound waves, any electrons' heat and a film's interfaces are left out.", "known_error": "It usually reads low, and it failed its check on films. For about 55 bulk oxide glasses at room temperature, it gave a median 0.8 of the measured value, and 0.65 to 1.1 for eight in ten. About a quarter of those were measured as diffusivities, which we multiplied by our own heat capacities. For 19 oxide and nitride films the median was 0.8 too, but that range was 0.5 to 1.6, and it predicted the changes between one laboratory's films no better than assuming none. In–Zn and In–Ga–Zn oxides read 0.45 to 0.75, and no oxide of Hf or Zr could be checked. Other temperatures are nearly unchecked, and the cold values can be much lower still, as Si₃N₄'s was at 100 K.", "at_300_k_w_per_m_k": 0.96, "along_x_y_and_z_at_300_k_w_per_m_k": [0.894, 0.952, 1.03], "by_temperature_w_per_m_k": {"100 K": 0.426, "150 K": 0.625, "200 K": 0.772, "250 K": 0.88, "300 K": 0.96, "400 K": 1.07, "500 K": 1.13, "600 K": 1.17}}, "dielectric_response": {"method": "Perturbation theory in r²SCAN+rVV10 by our DFT code, on a shifted 2×2×2 mesh, with the ions' part from the harmonic modes at Γ. One soft mode can dominate that part in a cell.", "known_error": "These weren't themselves checked against measurements. In 356 oxide cells both constants were a median 2% above those of a method in VASP, whose static constant erred by about 25% against measured oxides. That one was 1.6 to 1.8 times too high for five of nine films with much La or Zr, and only 0.4 to 0.6 of the four highest measured constants, those of Nb₂O₅, SrTa₂O₆, LaLuO₃ and a bismuth borate.", "electronic_dielectric_constant": 2.51, "static_dielectric_constant": 5.96, "mean_born_charges_e": {"Al": 2.79, "B": 2.36, "O": -1.67, "P": 3.54}}, "run_times": ["r²SCAN+rVV10 relaxation, perturbation theory with a field and Allen–Feldman sums in our DFT code (99 atoms): 285 s on 16 vCPUs (AMD EPYC)."]}